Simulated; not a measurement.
{"formula": "Yb2ScSbO6", "space_group": "P2_1/c", "property": "relaxed structure and formation energy", "method": {"name": "r²SCAN", "program": "dft", "known_error": "On oxides and halides in our tests, it missed measured formation enthalpies by 0.07 eV per atom and volumes by 1% on average. Its competing phases and elements may have used any of our builds. Put on one zero, their energies agreed within 0.13 meV per atom in nine of ten, but about one magnetic run in fifty ended in another state."}, "notes": ["The values with spin–orbit coupling rest on a further run, with no atom moved. All the others leave it out.", "The hull is built from a list of measured and predicted phases of these elements, in the same method. Most of those were relaxed by a learned potential and then loosely by DFT, which in a few left the potential's cell as it was.", "In our tests the cohesive energies of 22 transition metals missed by 0.4 eV per atom on average, and a compound carries its elements' errors in proportion.", "A label such as O1 counts that element's sites, in the structure's order.", "The formation energy is relative to fcc Yb, hcp Sc (ferromagnetic in r²SCAN, unlike the real metal; the moments lower that metal by about 40 meV per Sc atom), rhombohedral Sb and O₂ molecules.", "Our list of phases has no other structure of this formula, so none was compared.", "r²SCAN binds trivalent Yb too weakly, by about 0.6 eV for each Yb atom beyond its usual error, and divalent YbCl₂ by 0.4, in our tests against measurement."], "caution": "Some of these results are doubtful; see the notes after them.", "values": {"formation_energy_eV_per_atom": -2.918, "energy_above_hull_meV_per_atom": 168, "cohesive_energy_eV_per_atom": 5.68, "band_gap_eV": 0.0, "states_at_fermi_level_per_eV_per_atom": 0.44, "unenhanced_sommerfeld_coefficient_mJ_per_K2_per_mol_of_atoms": 1.03, "density_g_per_cm3": 8.16, "volume_Å3_per_atom": 12.4, "magnetic_order": "none", "formation_energy_with_spin_orbit_eV_per_atom": -2.91, "band_gap_with_spin_orbit_eV": 0.0, "states_at_fermi_level_with_spin_orbit_per_eV_per_atom": 0.94, "dimensions_of_bonding": 3, "is_polar": false, "nearest_neighbours_Å": {"Sb–O": 2.02, "Sc–O": 2.12, "Yb–O": 2.31}, "neighbours": {"Yb": "8 O at 2.31 to 2.84 Å [1 more O at 3.30 Å]", "Sc": "6 O (4 at 2.12 and 2 at 2.13 Å) [ScO₆ octahedron]", "Sb": "6 O (2 at 2.02 and 4 at 2.03 Å) [SbO₆ octahedron]", "O1": "1 Sb at 2.02 Å, 1 Sc at 2.12 Å and 3 Yb (1 at 2.35, 1 at 2.59 and 1 at 2.82 Å)", "O2": "1 Sb at 2.03 Å, 1 Sc at 2.12 Å and 3 Yb (1 at 2.34, 1 at 2.58 and 1 at 2.84 Å)", "O3": "1 Sb at 2.03 Å, 1 Sc at 2.13 Å and 2 Yb at 2.31 and 2.41 Å"}, "shortest_distances_of_other_pairs_Å": {"Yb–Sc": 3.21, "Yb–Sb": 3.21, "Yb–Yb": 3.83, "Sc–Sb": 3.95}, "lowest_mixture_of_other_formulas": [{"formula": "Yb3SbO7", "space_group": "Cmcm", "share_of_atoms": 0.66, "formation_energy_eV_per_atom": -2.952, "structure_is_by_analogy": true}, {"formula": "Sc2O3", "space_group": "Ia-3", "share_of_atoms": 0.25, "formation_energy_eV_per_atom": -3.857, "structure_is_from": "the Materials Project"}, {"formula": "Yb2O3", "space_group": "Ia-3", "share_of_atoms": 0.05, "formation_energy_eV_per_atom": -3.469, "structure_is_from": "the Materials Project"}, {"formula": "Sb", "share_of_atoms": 0.04}], "energy_above_that_mixture_meV_per_atom": 168}, "structure": {"cell": {"a": 5.499, "b": 5.703, "c": 9.616, "beta": 124.7}, "sites": [["Yb", "4e", 0.2331, 0.0561, 0.75], ["Sc", "2a", 0, 0, 0], ["Sb", "2d", 0.5, 0, 0.5], ["O", "4e", 0.1494, 0.1958, 0.4443], ["O", "4e", 0.2493, 0.708, 0.4411], ["O", "4e", 0.3656, 0.039, 0.2566]], "relaxed_in": "r²SCAN", "before_relaxation": {"source": "a guess, made by putting other elements into another crystal's structure, and relaxing or resizing it with learned potentials", "space_group": "P2_1/c", "cell": {"a": 5.535, "b": 5.698, "c": 9.662, "beta": 124.94}, "sites": [["Yb", "4e", 0.2324, 0.0582, 0.7492], ["Sc", "2a", 0, 0, 0], ["Sb", "2d", 0.5, 0, 0.5], ["O", "4e", 0.1446, 0.194, 0.4429], ["O", "4e", 0.2489, 0.7042, 0.4394], ["O", "4e", 0.3689, 0.0424, 0.2558]]}}, "notes_on_the_results": {"notes": ["DFT reaches this structure both by itself and after a learned potential has taken the relaxation's first steps. No distortion of lower symmetry was looked for, except any that an order of spins or orbitals brings, so the crystal may be unstable against one.", "The states at the Fermi level are averaged over about 0.1 eV. Its bands overlap so little that this average may be what gives it most of them, so they and the Sommerfeld coefficient are only rough.", "Through its 8 O, Yb shares faces with 1 Sc and 1 Sb, edges with 4 Yb, 2 Sc and 2 Sb, and corners with 6 Yb, 1 Sc and 1 Sb. Through its 6 O, Sc shares faces with 2 Yb, edges with 4 Yb, and corners with 2 Yb and 6 Sb. Through its 6 O, Sb shares faces with 2 Yb, edges with 4 Yb, and corners with 2 Yb and 6 Sc.", "The relaxed crystal is itself among the listed phases, one built by analogy with a form of Ca₂ScSbO₆.", "No lower state came from starting with parallel or opposed spins.", "Any gap is under 0.05 eV, as the valence and conduction bands touch or nearly do. They are at most 0.01 eV apart. r²SCAN puts ytterbium's filled 4f states too high, which often closes a gap. In that functional the crystal's electrons nearly fill whole bands, so the real one may well be a semiconductor.", "Spin–orbit coupling's change in the states at the Fermi level is so large that it may come from a sharp peak in the density of states, and is then unreliable."]}, "run_times": {"relaxation_and_ground_state": ["The learned potential PET-MAD, first guess at the structure, which DFT may not use (20 atoms): 11 s on 4 vCPUs (Intel Xeon).", "r²SCAN single point, 4 runs (20 atoms): from 27 s (72 k-points, light settings) to 41 s (36 k-points, spin-polarised) on 4 vCPUs (Intel Xeon), summing to 2.2 min.", "r²SCAN single point, 9 runs: from 12 s (20 atoms, 72 k-points, spin-polarised, light settings) to 48 s (40 atoms, 45 k-points, spin-polarised, light settings) on 16 vCPUs (Intel Xeon), summing to 3.6 min.", "r²SCAN relaxation, 3 runs (20 atoms): from 24 s to 36 s (both of those: 75 k-points, spin-polarised, 5 steps) on 16 vCPUs (Intel Xeon), summing to 96 s.", "r²SCAN single point with band energies (20 atoms, 200 k-points, bands at 262 k-points): 49 s on 16 vCPUs (Intel Xeon).", "r²SCAN single point with density of states (20 atoms, 72 k-points, 576-point k-mesh for the density of states): 39 s on 16 vCPUs (Intel Xeon).", "r²SCAN+SOC single point with density of states (20 atoms, 72 k-points, 576-point k-mesh for the density of states): 11 min on 16 vCPUs (Intel Xeon).", "Together these used 4.7 vCPU-hours."]}}